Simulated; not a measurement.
{"formula": "NaTlCdCl6", "space_group": "P-31c", "property": "refractive index and optical absorption", "method": {"name": "r²SCAN+rVV10 by independent particles, moved to HSE06's gap, without excitons, local fields, phonons or spin–orbit coupling", "program": "dft", "known_error": "In our tests on 54 crystals with direct gaps over 1.2 eV, it missed the refractive index measured below the gap by 3% on average, while Abbe numbers were about a quarter too high, and absorption near the edge was often only half the measured."}, "notes": ["If p, d or f levels of Tl form a band edge, spin–orbit coupling mixes them, which can brighten a weak or forbidden transition, though not one that parity forbids, and can shrink the spread between polarisations.", "The onsets share the error of HSE06's gap. In our tests on 31 oxides and halides of Zn, Cd, Ga, In, Ge, Sn or Sb, HSE06's gap was nearly always narrower than the measured one, by 0.55 eV on average.", "The remaining notes are on the crystal's structure and ground state.", "The gap of a halide in r²SCAN+rVV10 is typically 25 to 35% too narrow, by our tests."], "structure": {"cell": {"a": 6.64, "c": 12.101}, "sites": [["Na", "2b", 0, 0, 0], ["Tl", "2c", "1/3", "2/3", 0.25], ["Cd", "2d", "2/3", "1/3", 0.25], ["Cl", "12i", 0.0025, 0.3528, 0.1278]], "relaxed_in": "r²SCAN+rVV10", "starting_structure": "a calculated one from the Alexandria database"}, "values": {"refractive_index_at_long_wavelengths": 1.86, "electronic_permittivity": 3.45, "refractive_index_at_589_nm": 1.91, "refractive_index_at_589_nm_by_polarisation": {"across c": 1.92, "along c": 1.9}, "birefringence_at_long_wavelengths": 0.019, "birefringence_at_589_nm": 0.018, "abbe_number": 21, "onset_of_direct_absorption_at_1_per_μm_eV": 3.68, "onset_above_band_gap_eV": 0.08, "onset_of_direct_absorption_at_10_per_μm_eV": 3.89, "direct_absorption_at_589_nm_per_μm": 0, "efficiency_of_an_ideal_solar_cell_0.5_μm_thick_by_direct_absorption_percent": 0.6}, "ground_state": {"method": "r²SCAN+rVV10", "program": "dft", "energy_above_hull_meV_per_atom": 0, "magnetic_order": "none"}, "notes_on_the_results": {"notes": ["Every transition is moved up by 0.81 eV, which makes the least direct gap 3.63 eV, as in HSE06. The band gap in HSE06 is 3.59 eV, and without phonons nothing is absorbed between the two.", "The transition across r²SCAN+rVV10's least direct gap, at Γ, is weak: its Kane energy 2|p|²/m is 0.83 eV, as a mean over polarisations (0.09 across c and 2.3 along c). That is summed over the 3 transitions within about 0.03 eV of the lowest. The first transition at that point whose mean Kane energy is 1 eV or more lies 0.17 eV higher.", "Some polarisation reaches 1 per μm at 3.64 eV, and at 3.73 eV all of them do, a spread of 0.09 eV. By axis, it is first reached at 3.73 eV across c and 3.64 eV along c.", "Up to 11 eV, the mean ε₂, smoothed by 0.1 eV, has 6 peaks, of which the lowest in energy and the most prominent are 1.3 at 4.0 eV, 2.2 at 5.2 eV, 4.1 at 6.1 eV and 6.1 at 8.9 eV."]}, "run_times": {"this_property": ["HSE06 single point with band energies (18 atoms, 32 k-points, bands at 4 k-points): 63 s on 16 vCPUs (Intel Xeon).", "r²SCAN+rVV10 single point with independent-particle optics (18 atoms, 48 k-points, 168 bands, k·p interpolation between the k-points): 36 s on 4 vCPUs (AMD EPYC).", "r²SCAN+rVV10 single point with independent-particle optics (18 atoms, 48 k-points, 1 k-point for the optics, 37 empty bands): 17 s on 4 vCPUs (AMD EPYC).", "Together these used 20 vCPU-minutes."]}}